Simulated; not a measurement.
{"formula": "La2YScTe4", "space_group": "P2/m", "property": "electric field gradients and quadrupole couplings", "method": {"name": "r²SCAN+rVV10", "program": "dft", "known_error": "In our tests on 74 crystals, 83 quadrupole couplings of various elements lay typically 10% from the measured ones, and within 25% four times in five, though small ones can be far off."}, "notes": ["The gradients are for atoms at rest. Vzz is the tensor's principal value of largest size. A coupling is the size of eQVzz/h, for the isotope's tabulated quadrupole moment Q (Stone, IAEA, INDC(NDS)-0833, 2021). A site's number counts its element's sites in the structure's order.", "Spin–orbit coupling is left out, which can move the gradients at and beside Te. In our tests it moved some heavy elements' by next to nothing, and Bi's in Bi₂Se₃ by over half."], "caution": "Some of these results are doubtful; see the notes after them.", "values": {"sites": {"La1": {"Vzz_1e21_V_per_m2": -0.44, "asymmetry": 0.02, "isotope": "139La", "quadrupole_coupling_size_MHz": 2.18, "highest_NQR_line_MHz": 0.468}, "La2": {"Vzz_1e21_V_per_m2": -0.93, "asymmetry": 0.13, "isotope": "139La", "quadrupole_coupling_size_MHz": 4.66, "highest_NQR_line_MHz": 0.996}, "Y": {"Vzz_1e21_V_per_m2": 0.18, "asymmetry": 0.64}, "Sc": {"Vzz_1e21_V_per_m2": -0.2, "asymmetry": 0.12, "Vzz_axis": "at 42° to its shortest bond (to Te)", "isotope": "45Sc", "quadrupole_coupling_size_MHz": 1.05, "highest_NQR_line_MHz": 0.226}, "Te1": {"Vzz_1e21_V_per_m2": 3.33, "asymmetry": 0.11}, "Te2": {"Vzz_1e21_V_per_m2": -3.64, "asymmetry": 0.17}}}, "structure": {"cell": {"a": 7.559, "b": 4.373, "c": 7.748, "beta": 109}, "sites": [["La", "1a", 0, 0, 0], ["La", "1e", 0.5, 0.5, 0], ["Y", "1f", 0, 0.5, 0.5], ["Sc", "1g", 0.5, 0, 0.5], ["Te", "2m", 0.2497, 0, 0.7279], ["Te", "2n", 0.2657, 0.5, 0.2765]], "relaxed_in": "r²SCAN+rVV10", "starting_structure": "a calculated one from the Alexandria database"}, "ground_state": {"method": "r²SCAN+rVV10", "program": "dft", "energy_above_hull_meV_per_atom": 37, "magnetic_order": "none"}, "notes_on_the_results": {"notes": ["At Sc, a coarser mesh of k-points changes the gradient by 12%.", "At La1, La2, Y, Te1 and Te2, a coarser mesh of k-points may change the gradient by up to a quarter, or by 0.04 × 10²¹ V/m² where it is small."]}, "run_times": {"this_property": ["r²SCAN+rVV10 single point with electric field gradients, 2 runs (8 atoms): 24 s (784 k-points) and 46 s (1,620 k-points) on 16 vCPUs (AMD EPYC)."]}}